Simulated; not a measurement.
{"formula": "Ru2MnSn", "space_group": "Fm-3m", "property": "altermagnetism and spin splitting", "method": {"name": "r²SCAN", "program": "dft", "known_error": "Its classing of a given order agreed with a second analysis for all 137 antiferromagnets in our tests, so it is as sure as the calculated order and structure."}, "notes": ["In the calculated order, spins are opposed in half of the Mn–Mn pairs at 4.39 Å and in all at 6.21 Å. The real crystal's pattern can be another.", "The values leave out spin–orbit coupling.", "The remaining notes are on the crystal's structure and ground state.", "r²SCAN can give a metal moments that are too large, or that the real one lacks, and can choose the wrong order."], "values": {"is_altermagnet": false, "largest_spin_moment_within_a_sphere_μB": 3.63}, "measured": ["Measured: ordered moment 3.4 μB (for Mn, 15 K, neutron powder diffraction)."], "structure": {"cell": {"a": 6.206}, "sites": [["Ru", "8c", 0.25, 0.25, 0.25], ["Mn", "4a", 0, 0, 0], ["Sn", "4b", 0.5, 0.5, 0.5]], "relaxed_in": "r²SCAN", "starting_structure": "a calculated one from the Materials Cloud three-dimensional crystals database, as copied in the data set Massive Atomic Diversity"}, "ground_state": {"method": "r²SCAN", "program": "dft", "energy_above_hull_meV_per_atom": 0, "magnetic_order": "antiferromagnetic"}, "notes_on_the_results": {"notes": ["It isn't an altermagnet, since a translation takes one spin's atoms to the other's, which makes the two spins' bands the same at every k-point. None of the orders that were searched is one."]}}